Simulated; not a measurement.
{"formula": "Cu2Te2O5Cl2", "space_group": "P-4", "property": "magnetic ordering temperature, exchange couplings and magnons", "method": {"name": "r²SCAN+U (U = 3 eV on Cu) fit to collinear orders' energies, with a classical Monte Carlo", "program": "The DFT code and UppASD 6.0.2", "known_error": "Our tests had too few crystals with such spins to give its error."}, "notes": ["The couplings are from the energies of collinear orders, with the relaxed crystal held. 19 runs were made, in cells of up to 44 atoms. The k-meshes have 16 to 36 points.", "The Curie–Weiss temperature is much rougher than an ordering temperature, and can have the wrong sign where couplings compete.", "With the same couplings, quantum spins S would have mean-field and Curie–Weiss temperatures (S + 1)/S times as large as these classical ones.", "With a U the couplings and magnons may still be too strong. Classical spins order too low, which can hide that in the temperature.", "The values leave out spin–orbit coupling.", "The remaining notes are on the crystal's structure and ground state.", "In our tests on ten oxides and oxychlorides of divalent Cu, the gap in r²SCAN with a U missed measured ones by 0.4 eV on average, and was from 1.0 too narrow to 0.4 too wide.", "r²SCAN+U can choose the wrong magnetic order, or give one to a crystal that really has none."], "caution": "Some of these results are doubtful; see the notes after them.", "values": {"neel_temperature_K": null}, "structure": {"cell": {"a": 7.697, "c": 6.335}, "sites": [["Cu", "4h", 0.0426, 0.2273, 0.1549], ["Te", "4h", 0.1448, 0.3251, 0.6389], ["Cl", "4h", 0.2696, 0.405, 0.185], ["O", "2g", 0, 0.5, 0.7724], ["O", "4h", 0.0306, 0.7339, 0.4449], ["O", "4h", 0.0783, 0.1678, 0.857]], "relaxed_in": "r²SCAN+U (U = 3 eV on Cu)", "starting_structure": "a measured one from the Crystallography Open Database"}, "ground_state": {"method": "r²SCAN+U", "program": "dft", "energy_above_hull_meV_per_atom": 0, "magnetic_order": "antiferromagnetic"}, "notes_on_the_results": {"notes": ["The fit is too poor for any of the figures below to be given as a value. Such a misfit comes from couplings of more than two spins, from orbitals that are filled differently in different orders, or from longer couplings than could be fitted.", "They are fitted to E = −Σ J e·e over pairs of unit vectors, so a positive J favours parallel spins. There are 7 couplings, out to 6.9 Å, which take in those of longer bonds. Of the couplings, 5 are too small to tell from none, and taken as none. The fit misses the energies by 0.29 meV per spin, where those energies span 3.0 meV per spin. The spins are Cu 1.0 μB, by the orders' net moments.", "The chief couplings in meV, each with the first atom's number of such neighbours and how their spins lie: Cu–Cu −0.71 (1 at 4.25 Å, opposed), −0.79 (2 at 6.33 Å, opposed).", "All of one atom's couplings add up to: Cu +2.29 meV. In such a sum each counts as positive where it favours this order. In the model, parallel spins lie 2.3 meV per spin above this order, with the structure held.", "In the model this order is stable against every small turn, so no spiral, canting or other order lies lower.", "In a classical Monte Carlo (UppASD) it orders at 0.35 K, against 8.9 K in mean field. Its couplings of over a twentieth of the strongest join the spins only into chains. The Monte Carlo's figure then rests on what little holds the order together, and on the shape of the sample that was simulated, so it isn't given as a value. Whether and where the real crystal orders would also depend on quantum fluctuations and on the anisotropy, which is left out. The Curie–Weiss temperature is −8.9 K.", "Magnons, by UppASD's linear spin-wave theory without anisotropy: their band is 4.6 meV wide, and long waves travel at 3.7 km/s in the fastest direction. The long waves' speed in the slowest direction couldn't be settled."]}, "run_times": {"this_property": ["r²SCAN+U single point, 18 runs (spin-polarised): from 17 s (44 atoms, 16 k-points) to 43 s (44 atoms, 18 k-points) on 16 vCPUs (AMD EPYC), summing to 8.8 min.", "r²SCAN+U single point (22 atoms, 36 k-points, spin-polarised): 50 s on 4 vCPUs (AMD EPYC).", "UppASD, classical Heisenberg Monte Carlo temperature scan with the model's ground state and spin waves (8 spins and 12 couplings per cell, supercells of some thousands of spins): 21 s on 16 vCPUs (Intel Xeon).", "Together these used 2.5 vCPU-hours."]}}